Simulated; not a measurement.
{"formula": "KRhO2", "space_group": "R-3m", "property": "band gap", "method": {"name": "HSE06, without phonons or spin–orbit coupling, but for the values that name the coupling", "program": "dft", "known_error": "In our tests on 13 compounds of Ru, Rh or Os without moments, to which it gave under 2.3 eV, HSE06's gap was always wider than the measured one, by 0.35 eV on average."}, "notes": ["If this gap lies between the filled and the empty d levels of Rh, excitations within that shell can absorb light far below it.", "HSE06's band edges were sought on its k-mesh, at points where the ground state's bands lie at or near their edges, and where its own levels pointed to a narrower gap. So a place that symmetry doesn't fix is usually taken from those bands, and is only rough.", "Coordinates of k are in the reciprocal axes of the conventional cell."], "caution": "The crystal's structure or ground state is in some doubt; see the notes after the results.", "structure": {"cell": {"a": 3.194, "c": 17.071}, "sites": [["K", "3a", 0, 0, 0], ["Rh", "3b", 0, 0, 0.5], ["O", "6c", 0, 0, 0.2233]], "relaxed_in": "r²SCAN", "starting_structure": "a calculated one from the Alexandria database"}, "values": {"band_gap_eV": 3.27, "gap_type": "indirect", "valence_top_at": "near k = (0.1, 0, 1.17)", "conduction_bottom_at": "near k = (0.31, 0, 0.91)", "least_direct_gap_eV": 3.55, "least_direct_gap_at": "near k = (0.25, 0, 0.89)", "band_gap_with_spin_orbit_eV": 3.27}, "ground_state": {"method": "r²SCAN", "program": "dft", "energy_above_hull_meV_per_atom": 0, "band_gap_eV": 1.78, "magnetic_order": "none"}, "notes_on_the_results": {"notes": ["Spin–orbit coupling doesn't change the gap in r²SCAN on this structure, and so is taken not to change HSE06's.", "The remaining notes are on the crystal's structure and ground state.", "Learned potentials relaxed some other structures of this formula and put them higher, and DFT didn't calculate them, so one may still be lower."]}, "run_times": {"this_property": ["HSE06 single point with band energies (4 atoms, 196 k-points, bands at 8 k-points): 9 s on 16 vCPUs (AMD EPYC).", "r²SCAN+SOC single point with band energies (4 atoms, 196 k-points, with a search for the band edges over many further k-points): 10 s on 4 vCPUs (Intel Xeon).", "Together these used 3.1 vCPU-minutes.", "Of these, the runs added for a study of the band edges with spin–orbit coupling (methods run: r²SCAN+SOC) used 40 vCPU-seconds.", "A calculation may also rest on runs that weren't added for it."]}}